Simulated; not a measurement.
{"formula": "ZrAuIn2", "space_group": "P4/mmm", "property": "plasma frequency and Fermi velocity", "method": {"name": "r²SCAN", "program": "The DFT code and BoltzTraP2 26.3.1", "known_error": "In our tests on 28 metals, its plasma frequencies missed the measured ones by 13% in the median and were mostly too high, most of all in the magnets Fe and FeSn, at 1.7 and 2.6 times the measured."}, "notes": ["BoltzTraP2 interpolated the bands from 231 irreducible k-points. The sums over the Fermi surface are at 300 K, without spin–orbit coupling. The plasma frequency is Drude's, unscreened. All electrons are taken to have one mean free path λ, which isn't calculated. Correlations that make electrons heavier are left out."], "structure": {"cell": {"a": 4.409, "c": 4.233}, "sites": [["Zr", "1a", 0, 0, 0], ["Au", "1c", 0.5, 0.5, 0], ["In", "2e", 0, 0.5, 0.5]], "relaxed_in": "r²SCAN", "starting_structure": "a calculated one from the Alexandria database"}, "values": {"plasma_frequency_eV": 4.65, "rms_fermi_velocity_1e5_m_per_s": 6.51, "resistivity_times_mean_free_path_1e-16_ohm_m2": 16.3, "lowest_plasma_frequency_eV": 4.49, "highest_plasma_frequency_eV": 4.95, "resistivity_times_mean_free_path_along_best_axis_1e-16_ohm_m2": 13.4, "resistivity_times_mean_free_path_along_worst_axis_1e-16_ohm_m2": 18.3}, "ground_state": {"method": "r²SCAN", "program": "dft", "energy_above_hull_meV_per_atom": 39, "magnetic_order": "none"}, "notes_on_the_results": {"notes": ["The plasma frequency is 4.49 eV in the ab plane and 4.95 along c, with a root mean square of 4.65. On their own k-mesh, these sums have 0.40 states per eV and atom at the Fermi level.", "The resistivity times λ is 18.3 × 10⁻¹⁶ Ω m² in the ab plane and 13.4 along c, with a harmonic mean of 16.3."]}, "run_times": {"this_property": ["r²SCAN single point with band energies, 3 runs (4 atoms, 588 k-points): from 11 s (bands at 100 k-points) to 14 s (bands at 320 k-points) on 4 vCPUs (AMD EPYC), summing to 36 s.", "BoltzTraP2, band interpolation and Boltzmann transport, 2 runs (4 atoms, 3 bands): 7 s (100 irreducible k-points) and 7 s (231 irreducible k-points) on 4 vCPUs (AMD EPYC).", "Together these used 3.3 vCPU-minutes."]}}